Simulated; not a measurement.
{"formula": "Cs2YNpS4", "space_group": "P2/m", "property": "relaxed structure and formation energy", "method": {"name": "r²SCAN+rVV10", "program": "dft", "known_error": "On compounds of Pa to Cm in our tests, with or without rVV10, it missed over 50 measured formation enthalpies by 0.07 to 0.08 eV per atom and 147 volumes by 2.2% on average."}, "notes": ["A learned potential took the relaxation's first steps, and DFT finished it. No distortion of lower symmetry was looked for, except any that an order of spins or orbitals brings, so the crystal may be unstable against one.", "The values with spin–orbit coupling rest on a further run, with no atom moved and the spins started along c. All the others leave it out. With Pa to Cm we haven't tested the coupling's effect on the formation energy against measurement, and it can differ much between functionals and between programs.", "The hull is built from a list of measured and predicted phases of these elements, in the same method. Most of those were relaxed by a learned potential and then loosely by DFT, which in a few left the potential's cell as it was.", "In our tests the cohesive energies of 22 transition metals missed by 0.4 eV per atom on average, and a compound carries its elements' errors in proportion.", "In our tests the cohesive energies of Th to Cm missed by up to 1 eV per atom.", "A label such as Cs1 counts that element's sites, in the structure's order.", "The formation energy is relative to bcc Cs, hcp Y (ferromagnetic in r²SCAN+rVV10, unlike the real metal; the moments lower that metal by about 40 meV per Y atom), α-Np and orthorhombic S₈.", "Our list of phases has no other structure of this formula, so none was compared.", "A partly filled 5f shell has several states in r²SCAN, and a calculation can end in one that is up to 0.1 eV per atom above the lowest, with another gap and another ranking of the magnetic orders.", "The moments on neptunium are the spins alone, without the orbital moment, which opposes the spin and is usually as large or larger. The real moments on neptunium, and their order, may be quite different, or they may vanish.", "Neptunium has no stable isotope, so this crystal is radioactive.", "With spin–orbit coupling a gap in r²SCAN+rVV10 is usually too narrow, so it needn't be nearer the real one than the gap without.", "r²SCAN+rVV10 can choose the wrong magnetic order, or give one to a crystal that really has none."], "values": {"formation_energy_eV_per_atom": -2.049, "energy_above_hull_meV_per_atom": 5, "cohesive_energy_eV_per_atom": 4.94, "band_gap_eV": 0.86, "gap_is_direct": false, "least_direct_gap_eV": 0.87, "density_g_per_cm3": 5.06, "volume_Å3_per_atom": 29.54, "magnetic_order": "antiferromagnetic", "kind_of_order_is_decided_in_this_method": true, "net_moment_μB_per_formula_unit": 0.0, "formation_energy_with_spin_orbit_eV_per_atom": -2.025, "band_gap_with_spin_orbit_eV": 0.64, "dimensions_of_bonding": 3, "is_polar": false, "nearest_neighbours_Å": {"Y–S": 2.77, "Np–S": 2.82, "Cs–S": 3.45}, "neighbours": {"Cs1": "6 S (2 at 3.45 and 4 at 3.46 Å)", "Cs2": "6 S (4 at 3.49 and 2 at 3.50 Å)", "Y": "6 S (2 at 2.77 and 4 at 2.78 Å) [YS₆ octahedron, angles 84 to 96°]", "Np": "6 S (4 at 2.82 and 2 at 2.83 Å) [NpS₆ octahedron, angles 84 to 96°]", "S1": "2 Y at 2.78 Å, 1 Np at 2.83 Å and 3 Cs (1 at 3.45 and 2 at 3.49 Å)", "S2": "1 Y at 2.77 Å, 2 Np at 2.82 Å and 3 Cs (2 at 3.46 and 1 at 3.50 Å)"}, "lowest_mixture_of_other_formulas": [{"formula": "CsNpS2", "space_group": "P6_3/mmc", "share_of_atoms": 0.5, "formation_energy_eV_per_atom": -1.926, "structure_is_from": "Alexandria"}, {"formula": "CsYS2", "space_group": "P6_3/mmc", "share_of_atoms": 0.5, "formation_energy_eV_per_atom": -2.181, "structure_is_by_analogy": true}], "energy_above_that_mixture_meV_per_atom": 5}, "structure": {"cell": {"a": 7.147, "b": 4.127, "c": 8.359, "beta": 106.53}, "sites": [["Cs", "1a", 0, 0, 0], ["Cs", "1e", 0.5, 0.5, 0], ["Y", "1f", 0, 0.5, 0.5], ["Np", "1g", 0.5, 0, 0.5], ["S", "2m", 0.2223, 0, 0.6835], ["S", "2n", 0.2659, 0.5, 0.3154]], "relaxed_in": "r²SCAN+rVV10", "before_relaxation": {"source": "a calculated one from the Alexandria database", "space_group": "P2/m", "cell": {"a": 7.179, "b": 4.139, "c": 8.405, "beta": 106.59}, "sites": [["Cs", "1a", 0, 0, 0], ["Cs", "1e", 0.5, 0.5, 0], ["Y", "1f", 0, 0.5, 0.5], ["Np", "1g", 0.5, 0, 0.5], ["S", "2m", 0.2245, 0, 0.6822], ["S", "2n", 0.2723, 0.5, 0.3198]]}}, "notes_on_the_results": {"notes": ["Through its 6 S, Y shares edges with 2 Y and 4 Np. Through its 6 S, Np shares edges with 4 Y and 2 Np. That count leaves out Cs.", "Its gap is called direct or indirect in the zone of the magnetic cell, which is twice as large as the crystal's primitive cell and folds its bands. r²SCAN puts the filled 5f levels of neptunium too high and the empty ones too low, so the real gap may be much wider than r²SCAN's."]}, "run_times": {"relaxation_and_ground_state": ["The learned potential PET-OMat, first guess at the structure, which DFT may not use (8 atoms): 8 s on 4 vCPUs (AMD EPYC).", "r²SCAN+rVV10 single point (8 atoms, 36 k-points, spin-polarised): 2.0 min on 4 vCPUs (Intel Xeon).", "r²SCAN+rVV10 single point, 16 runs (spin-polarised): from 22 s (16 atoms, 105 k-points, light settings) to 9.4 min (16 atoms, 84 k-points) on 16 vCPUs, summing to 25 min.", "r²SCAN+rVV10 relaxation, 3 runs (spin-polarised): from 95 s (8 atoms, 168 k-points, 2 steps) to 11 min (16 atoms, 48 k-points, 4 steps) on 16 vCPUs (Intel Xeon), summing to 14 min.", "r²SCAN+rVV10 relaxation, with its SCF unconverged (16 atoms, 48 k-points, spin-polarised): 3.3 min on 16 vCPUs (Intel Xeon).", "r²SCAN+rVV10 single point with band energies, 3 runs (16 atoms, spin-polarised): from 4.6 min (30 k-points, bands at 10 k-points) to 9.8 min (84 k-points, bands at 108 k-points) on 16 vCPUs (Intel Xeon), summing to 20 min.", "r²SCAN+rVV10+SOC single point with band energies, 2 runs (16 atoms, 30 k-points): 23 min (bands at 10 k-points) and 37 min (with a search for the band edges over many further k-points) on 16 vCPUs (Intel Xeon).", "Together these used 33 vCPU-hours."]}}